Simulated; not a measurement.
{"formula": "BiTaO4", "space_group": "Pnna", "property": "point defect", "of": {"defect": "Sn on Bi's site"}, "method": {"name": "r²SCAN supercell at one k-point, searched from several starting structures in PBEsol, relaxed in VASP, given its energies by single points in our DFT code, corrected for its size, and set against HSE06's band edges", "program": "VASP 6.6.1 for the supercells' structures, with our DFT code for their energies, our DFT code for the band edges and the permittivity, and pydefect 0.10.1 for the correction", "known_error": "Twenty donors' levels were 0.15 eV from measured ones on average, but the seven deeper than 0.1 eV were 0.4 off and the worst 1.4; formation energies were 0.5 eV off for Schottky and Frenkel pairs, nearly all in halides, and a like calculation of neutral oxygen vacancies was 0.8 eV off. All those tests but the oxygen vacancies' had VASP's energies for the supercells, and not our DFT code's. The cells weren't relaxed again in our DFT code, which would usually change the energies only slightly. A capture's relaxation and emission peak are more sensitive to that."}, "notes": ["Charges from +1 to −1 were calculated, in a supercell of 96 atoms whose images lie 11.3 Å apart. There, at one mean-value k-point, away from Γ, VASP relaxed nine defect structures with PBEsol, and then, with r²SCAN, the best at each charge that the defect held. A relaxation stops, often at its first step in the second functional, once it is predicted to gain under 4 meV more in the first or 8 meV in the second, and that gain is counted. One that runs out of steps may have up to 50 meV left. The size correction (after Kumagai and Oba) uses a static permittivity of 30 to 112 by axis.", "Only the nearest neighbours are listed, so longer bonds may be left out. In such a compound of Bi and Ta, HSE06's gap may be too wide as well as too narrow, and the levels' depths err with it. The edges' error also passes into the formation energies of charged states, and of those with a shallow or localised carrier.", "The remaining notes are on the crystal's structure and ground state.", "With spin–orbit coupling a gap in r²SCAN is usually too narrow, so it needn't be nearer the real one than the gap without."], "values": {"host_band_gap_eV": 4.45, "stable_charges": [1, -1], "further_charges_may_be_stable": true, "transition_levels": [{"charges": "+1/-1", "above_valence_band_eV": 1.99, "below_conduction_band_eV": 2.47}], "formation_energy_with_fermi_level_at_valence_band_top_eV": {"+1": -0.72, "0": 1.35, "-1": 3.25}, "formation_energy_with_fermi_level_in_mid_gap_eV": 1.02, "growth_for_these_energies": {"favours_the_defect": "most", "chemical_potentials_from_elements_at_0_K_eV": {"Sn": -0.67, "Bi": 0.0}, "in_equilibrium_with": ["elemental Bi", "solid BiTa₇O₁₉ from the Materials Project", "solid SnO₂ from the Materials Project"]}, "capture_of_a_carrier": {"charge_before": 0, "captures": "electron", "zero_phonon_line_eV": 2.55, "relaxation_energy_eV": 1.0, "mean_phonon_energy_meV": 59, "huang_rhys_factor": 16.9, "classical_barrier_to_nonradiative_capture_eV": 0.61, "emission_peak_if_radiative_eV": 1.56, "emission_width_at_300_K_eV": 0.63}}, "structure": {"cell": {"a": 5.66, "b": 11.801, "c": 4.985}, "sites": [["Bi", "4c", 0.25, 0, 0.2209], ["Ta", "4d", 0.6361, 0.25, 0.25], ["O", "8e", 0.0849, 0.0977, 0.9123], ["O", "8e", 0.1435, 0.6959, 0.0058]], "relaxed_in": "r²SCAN", "starting_structure": "a measured one from the Crystallography Open Database"}, "ground_state": {"method": "r²SCAN", "program": "our DFT code", "energy_above_hull_meV_per_atom": 0, "magnetic_order": "none"}, "notes_on_the_results": {"notes": ["Aligned by the mean electrostatic potential, HSE06's valence-band top lies 0.67 eV below r²SCAN's, and its conduction-band bottom 0.28 eV above r²SCAN's, whose gap is 3.50 eV with the supercell's settings. These values leave out spin–orbit coupling, which narrows the ground state's gap by 0.27 eV. Unless it is said below, a deep level stays put while those edges move, so its depth changes by that edge's shift.", "The formation energies and levels are from single points in our DFT code with r²SCAN, at the same k-point, on the structures that VASP relaxed: the perfect cell's and the defect's at charges of +1, 0 and −1. The elements' energies are our DFT code's too, as the chemical potentials are. The structures, the spins, the orbitals that decide which states count and the relaxation that follows a capture are VASP's. So are r²SCAN's own gap and band edges above, and the energy by which the perfect crystal traps a carrier, which therefore compares only roughly with the energies here.", "The level (+1/−1) takes more than one electron at once, but there the charge 0 lies 0.09 eV higher, so near that a negative U isn't shown.", "At a charge of −1, it has 4 O at 2.15 to 2.34 Å, where Bi had 4 O at 2.14 to 2.32 Å. At a charge of +1, it has 6 O at 2.05 to 2.27 Å, where Bi had 4 O at 2.14 to 2.32 Å.", "At a charge of 0 the defect can capture an electron from the conduction-band bottom, which frees 2.55 eV. The atoms then move, by 2.9 amu^½ Å in mass-weighted distance, and give 1.00 eV to phonons, so the emission peaks at 1.56 eV. Of that relaxation, 0.30 eV is the correction for the cell's size, mostly for the ions' polarisation beyond it. The motion and its forces are only those within the cell. By the forces that set off that motion, the phonons' mean energy is 59 meV, and so the Huang–Rhys factor is 17. That makes the band 0.57 eV wide at half its height in the cold, and 0.63 eV at 300 K. The two states' parabolas cross 0.61 eV up, which is the classical barrier to capture without light. Any error in HSE06's gap passes into these energies. This capture is at the level (0/−1), 1.90 eV above the valence-band top and 2.55 eV below the conduction-band bottom. That isn't among the levels above, since the state at a charge of 0 misses being stable by 0.09 eV where it comes nearest. In that state, with one unpaired electron and 49% of the atoms' spin on one Sn, it has 4 O at 2.04 to 2.20 Å, where Bi had 4 O at 2.14 to 2.32 Å. Stiff modes rule the phonons' mean energy, so the Huang–Rhys factor is a lower bound. The electron is taken from its band's edge, though by this method it first traps itself in this crystal, by 0.37 eV, which would lower the zero-phonon line by as much. In our tests in GaN, this method's emission peaks were 0.15 to 0.9 eV too low.", "O₂ is taken as no richer than at 1000 K and 1 bar, and all else is at 0 K. With the Fermi level less than 0.72 eV above the valence-band top, or less than 1.20 eV below the conduction-band bottom, its energy is below zero, so it would form until it had pushed the Fermi level back.", "The remaining notes are on the crystal's structure and ground state.", "Without spin–orbit coupling, a wide gap in r²SCAN of an oxide of Bi is typically within about 10% of the measured edge of absorption."]}, "run_times": {"this_property": ["Our DFT code, r²SCAN single point, 5 runs: from 12 s (24 atoms, 24 k-points) to 3.0 min (96 atoms, 1 k-point, spin-polarised) on 4 vCPUs, summing to 9.0 min.", "Our DFT code, HSE06 single point with band energies (24 atoms, 18 k-points, bands at 3 k-points): 68 s on 16 vCPUs (AMD EPYC).", "Our DFT code, r²SCAN single point with band energies (24 atoms, 64 k-points, bands at 4 k-points): 22 s on 4 vCPUs (AMD EPYC).", "Our DFT code, r²SCAN DFPT Γ-point phonons, permittivity and Born charges with their ground state (24 atoms, 24 k-points, further k-points of its own for the field's response): 68 s on 16 vCPUs (AMD EPYC).", "Our DFT code, r²SCAN DFPT Γ-point phonons with their ground state (24 atoms, 120 k-points): 2.3 min on 16 vCPUs (AMD EPYC).", "pydefect, finite-size charge corrections, 10 runs: 2 to 3 s each on 4 vCPUs, summing to 25 s.", "Its runs, timed or not, include those on the perfect crystal, and any on an element, but not those behind its hull of competing phases."]}}